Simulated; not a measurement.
{"formula": "SrMgP3O2N5", "space_group": "P2_1/c", "property": "point defect", "of": {"defect": "C on N's site", "site": ["N", "4e", 0.3243, 0.0239, 0.6971]}, "method": {"name": "DD-RSH-CAM supercell at one k-point, with the atoms held where r²SCAN left them after a search in PBEsol, and corrected for its size", "program": "VASP 6.6.1, with our DFT code for the band gap and the permittivities, and pydefect 0.10.1 for the correction", "known_error": "Four deep acceptors' levels were 0.4 to 1.2 eV deeper than measured."}, "notes": ["Charges from +1 to −1 were calculated, in a supercell of 96 atoms whose images lie 9.6 Å apart. There, at one mean-value k-point, away from Γ, VASP relaxed eleven defect structures with PBEsol, and then, with r²SCAN, the best at each charge that the defect held. A relaxation stops, often at its first step in the second functional, once it is predicted to gain under 4 meV more in the first or 8 meV in the second, and that gain is counted. One that runs out of steps may have up to 50 meV left. The size correction (after Kumagai and Oba) uses a static permittivity of 9.3 to 10.6 by axis. Of three sites it is on the one that is lowest at a charge of −1, by 0.04 and 0.11 eV in PBEsol. Its other charges were started only there, and on another site its levels may differ. Of the five sites that N has, only three were calculated.", "Only the nearest neighbours are listed, so longer bonds may be left out.", "In our tests on nine oxides of Zn, Cd or main-group metals, DD-RSH-CAM's gap was always wider than the measured one, by 0.7 eV on average. So this gap may be too wide, and levels may lie nearer one edge or both than is given.", "The remaining notes are on the crystal's structure and ground state.", "The gap in r²SCAN is typically 20 to 30% too narrow, by our tests."], "caution": "Some of these results are doubtful; see the notes after them.", "structure": {"cell": {"a": 6.942, "b": 6.622, "c": 13.954, "beta": 118.42}, "sites": [["Sr", "4e", 0.0188, 0.2457, 0.3935], ["Mg", "4e", 0.4797, 0.0065, 0.115], ["P", "4e", 0.2242, 0.2406, 0.7102], ["P", "4e", 0.2408, 0.7245, 0.9116], ["P", "4e", 0.4366, 0.5172, 0.1195], ["O", "4e", 0.2125, 0.0917, 0.1298], ["O", "4e", 0.2788, 0.55, 0.4502], ["N", "4e", 0.0142, 0.6997, 0.7992], ["N", "4e", 0.2295, 0.5822, 0.0029], ["N", "4e", 0.3243, 0.0239, 0.6971], ["N", "4e", 0.3911, 0.2046, 0.3381], ["N", "4e", 0.4478, 0.6889, 0.8898]], "relaxed_in": "r²SCAN", "starting_structure": "a calculated one from the Materials Project"}, "values": {"host_band_gap_eV": 6.94, "stable_charges": [1, 0, -1], "transition_levels": [{"charges": "+1/0", "above_valence_band_eV": 1.2, "below_conduction_band_eV": 5.74}, {"charges": "0/-1", "above_valence_band_eV": 3.04, "below_conduction_band_eV": 3.9}]}, "ground_state": {"method": "r²SCAN", "program": "our DFT code", "energy_above_hull_meV_per_atom": 0, "magnetic_order": "none"}, "notes_on_the_results": {"notes": ["VASP then ran DD-RSH-CAM on three of the defect's structures and on the perfect cell, with the atoms held. Those are the states that were stable in r²SCAN or might become so, and the hybrid hasn't tested any other charge. The valence-band top is the perfect cell's highest level, moved by r²SCAN's step from its k-point to the true top, and the gap of 6.9 eV is DD-RSH-CAM's by our DFT code. DD-RSH-CAM's share of exact exchange falls from 100% at short range to 28% at long range, which is the inverse of the crystal's electronic permittivity, and is half way between at 0.3 Å.", "As the Fermi level rises through the gap, the defect's charge goes from +1 to 0, then −1. (+1/0) lies 1.20 eV above the valence-band top and 5.74 eV below the conduction-band bottom. (0/−1) lies 3.04 eV above the valence-band top and 3.90 eV below the conduction-band bottom.", "Counting from the valence-band top, the study from r²SCAN's energies, in HSE06's gap of 5.6 eV, has (+1/0) at 0.68 eV; (0/−1) at 2.21 eV. That puts (+1/0) 4.94 eV and (0/−1) 3.40 eV below HSE06's conduction-band bottom.", "At a charge of −1, it has 2 P at 1.67 Å and 1 Mg at 2.21 Å, where N had 2 P at 1.64 Å and 1 Mg at 2.32 Å. At a charge of 0, with one unpaired electron and 64% of the atoms' spin on one C, it has 2 P at 1.72 Å and 1 Mg at 2.31 Å, where N had 2 P at 1.64 Å and 1 Mg at 2.32 Å. At a charge of +1, it has 2 P at 1.73 Å and 1 Mg at 2.37 Å, where N had 2 P at 1.64 Å and 1 Mg at 2.32 Å.", "At a charge of +1, DD-RSH-CAM leaves a force of 1.4 eV/Å, net of any in the perfect cell, on an atom, so that state might gain up to some tenths of an eV by relaxing."]}, "run_times": {"this_property": ["Our DFT code, r²SCAN DFPT permittivity and Born charges with their ground state (48 atoms, 18 k-points, further k-points of its own for the field's response): 35 s on 16 vCPUs (AMD EPYC).", "Our DFT code, RPA@r²SCAN dielectric matrix at one q-point with its ground state (48 atoms, 2 k-points, 2,354 empty bands, 100 eV screening cutoff): 2.7 min on 16 vCPUs (Intel Xeon).", "Our DFT code, DD-RSH-CAM single point (48 atoms, 8 k-points): 3.3 min on 16 vCPUs (Intel Xeon).", "Our DFT code, DD-RSH-CAM's screened stand-in single point with band energies (48 atoms, 8 k-points, bands at 1 k-point): 2.8 min on 16 vCPUs (Intel Xeon).", "Our DFT code, r²SCAN single point (48 atoms, 18 k-points): 12 s on 16 vCPUs (Intel Xeon).", "Our DFT code, HSE06 single point with band energies (48 atoms, 8 k-points, bands at 1 k-point): 92 s on 16 vCPUs (AMD EPYC).", "Our DFT code, r²SCAN single point with band energies (48 atoms, 36 k-points, bands at 4 k-points): 18 s on 16 vCPUs (Intel Xeon).", "Our DFT code, r²SCAN DFPT Γ-point phonons, permittivity and Born charges with their ground state (48 atoms, 18 k-points, further k-points of its own for the field's response): 2.3 min on 16 vCPUs (AMD EPYC).", "pydefect, finite-size charge corrections, 12 runs: 2 to 4 s each on 4 vCPUs (AMD EPYC), summing to 28 s.", "Its runs, timed or not, include those on the perfect crystal, and the semilocal search for the defect's structures."]}}